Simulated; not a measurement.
{"formula": "Mg2PtAu", "space_group": "P4/mmm", "property": "orbital make-up of the electronic states", "method": {"name": "r²SCAN, with Löwdin's projections of the states", "program": "our DFT code", "known_error": "In our tests on 61 crystals, our DFT code and VASP agreed within 0.05 eV on a centre and 1 point on a share nine times in ten, but another choice of orbitals often changes a share by 10 to 60% of itself, and typically moves a centre by 0.1 eV, or by 0.3 for an early metal's d and 0.7 for a metal's p."}, "notes": ["Our DFT code projects the states on free atoms' orbitals, made orthogonal by Löwdin's method, and our own script averages over energy, so counts and shares are approximate.", "A shell's centre is the mean energy of the middle 80% of its filled states, over all its element's atoms, and its marks are the means around their 10% and 90% points. Its count includes its share of the bonds, so a formally empty shell has one too.", "Energies are from the Fermi level, and states are counted down to −12 eV. A shell may have gaps between its marks, so its centre is a mean and needn't be a level. Weight in a distant band can pull a mark far out, and the centre too.", "Densities of states are of both spins, and are converged to about 5%, except beside narrow peaks and in dips. Those at the Fermi level are averaged over about 0.1 eV, so beside a steep edge they take in its tail.", "These states are calculated without spin–orbit coupling, which would split Au 5d and Pt 5d."], "caution": "Some of these results are doubtful; see the notes after them.", "values": {"filled_shells": {"Pt 5d": {"electrons_per_atom": 9.4, "centre_eV": -3.2, "lower_mark_eV": -4.8, "upper_mark_eV": -2.0}, "Au 5d": {"electrons_per_atom": 9.8, "centre_eV": -5.29, "lower_mark_eV": -6.2, "upper_mark_eV": -3.7}}, "states_at_the_fermi_level_per_eV_per_atom": 0.25, "mean_states_per_eV_per_atom_in_ranges_from_the_fermi_level": {"−1.5 to 0 eV": 0.28, "−0.3 to 0 eV": 0.26, "0 to 0.3 eV": 0.27, "0 to 1.5 eV": 0.28}, "shares_at_the_fermi_level_percent": {"Pt 5d": 19, "Au 5d": 4, "the rest": 77}, "states_at_the_fermi_level_per_eV_per_atom_of_its_element": {"Pt 5d": 0.19, "Au 5d": 0.041}}, "structure": {"cell": {"a": 4.64, "c": 3.055}, "sites": [["Mg", "2e", 0, 0.5, 0.5], ["Pt", "1a", 0, 0, 0], ["Au", "1c", 0.5, 0.5, 0]], "relaxed_in": "r²SCAN", "starting_structure": "a calculated one from the Alexandria database"}, "ground_state": {"method": "r²SCAN", "program": "our DFT code", "energy_above_hull_meV_per_atom": 20, "magnetic_order": "none"}, "notes_on_the_results": {"notes": ["Within 1.5 eV of the Fermi level the density of states, per eV and atom and averaged over about 0.1 eV, is highest (0.32) at +0.35 eV. Within 1.5 eV of the Fermi level it is lowest (0.25) at the Fermi level.", "The rest of the states lies in shells that aren't named, such as most elements' outer s, or in no orbital, as between the atoms. At the Fermi level it is so large that the named shells are a poor description. Most metals' empty p shells aren't projected on, so their neighbours' counts and shares take in part of that weight.", "The remaining notes are on the crystal's structure and ground state.", "The crystal's relaxation began in space group Pmm2 with 4 atoms in the primitive cell, and ended within 0.03 Å of the higher symmetry of space group P4/mmm.", "Another structure of this formula, one from Alexandria in space group P4/mmm too but with its atoms arranged differently, lies 8 meV per atom below the crystal."]}, "run_times": {"this_property": ["Our DFT code, r²SCAN single point with density of states (4 atoms, 768 k-points, 4,116-point k-mesh for the density of states): 92 s on 4 vCPUs (Intel Xeon)."]}}